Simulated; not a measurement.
{"material": "A free film of monoclinic (P2₁/c) HfO2 with (011) faces, 8 layers of cations thick, at +3% biaxial strain, bare", "series": ["A free film of monoclinic (P2₁/c) HfO2 with (011) faces, 8 layers of cations thick, bare. What changes is the strain.", "A free film of a compound in the phase monoclinic (P2₁/c) with (011) faces, 8 layers of cations thick, at +3% biaxial strain, bare. What changes is the compound.", "A free film of HfO2 with faces that come from the fluorite cube's {110}, 8 layers of cations thick, at +3% biaxial strain, bare. What changes is the phase and its face."], "method": "Plane-wave PAW DFT in VASP 6.6.1, with static nuclei and a 600 eV cutoff, on a neutral periodic film of Hf16O32 with 14 Å of vacuum and a dipole correction. It was cut from the crystal's r²SCAN+rVV10 structure (indexed on a cell of 5.087, 5.183 and 5.249 Å at 90.0°, 99.3° and 90.0°), with a face of 5.239 × 7.598 Å at 83.4°. Energies are on a 3×1 k-mesh that is shifted off Γ. Levels are on a 2×2 one with Γ, which can miss a band's edge, and so are HSE06's energies, as differences from r²SCAN+rVV10's. One-shot HSE06 is HSE06's energy and levels on r²SCAN+rVV10's orbitals, without self-consistency. There is no vibrational energy, substrate or electrode. The learned potential PET-MAD, with an electrostatic term of ours, relaxed 417 arrangements of a face on 2 cuts of the crystal, with the inside held, and then 19 whole films. It also relaxed 7 starts made from the forms that like films take at another thickness or strain, in a smaller cell or in a like compound. With steps from PET-MAD, r²SCAN+rVV10 relaxed 1 structure. No larger cell was searched, and no other phase unless this film or a like one fell into it. Every atom was free, with no symmetry. The other functionals' values are single points on that structure and on its crystal's. Quantum ESPRESSO's are from its version 7.5, on PseudoDojo's norm-conserving files at 90 Ry. By our own marks, a film keeps its phase if at most a twentieth of its middle layers' bonds break, as few are new, and as vectors they lie within 0.42 Å of the crystal's on average. A bond that moves by over 1.2 Å counts as broken.", "known_errors": ["r²SCAN+rVV10's bare surface energies, as means over Wulff shapes, against 17 measured on oxides, nearly all by calorimetry on powders: 28% off on average (our mark is 25%), and 7 are too large in size; the changes between them are 79% off (mark 50%), and 37 of 49 go the right way. This missed our marks. The measurements disagree too: monoclinic ZrO2 has 3.45 J/m² by its heat of solution (Radha et al., 2009), and 1.93 by that of adsorbing water (Drazin and Castro, 2015).", "r²SCAN+rVV10's shifts of the outer atoms, against 18 from diffraction on TiO2, Al2O3, MgO and ZnO: 64% off on average (our mark is 40%), and 12 are too large in size; 16 of 18 have the right sign. This missed our marks.", "The crystals' ionisation energies in HSE06, one-shot or self-consistent, against 9 from photoemission on oxides and GaN: 7% off on average (our mark is 10%), and 3 are too large in size; the changes between them are 71% off (mark 50%), and 24 of 27 go the right way. This missed our marks.", "A search with twice the effort, from another seed, found a lower form, by over 0.02 J/m², in 0 of 40 bare films that keep their phase. The largest gain was 0.00 J/m², or 0% of their mean surface energy.", "The records give the forms so found, but a film with no such start may have missed as much.", "In PBEsol, Quantum ESPRESSO's energies for each area differ from VASP's by 1.1% on average, in 82 of our bare films.", "On average over the 348 of our bare HfO2 films that had both, one-shot HSE06 differs from self-consistent HSE06 by 0.3% in the energy for each area, +0.05 eV (+0.6%) in the ionisation energy and +0.13 eV (+2.5%) in the gap.", "Another code, our DFT code, with its own PAW files, puts the polar, antipolar and tetragonal crystals' r²SCAN+rVV10 energies over the monoclinic's within 2.1 meV per cation of VASP's, and within 3.5%."], "thickness_at_the_crystal's_density_nm": 1.43, "r²SCAN+rVV10_phase": "Of the 78 bonds that its middle has as cut, it has broken 0, and it has made 0 new. As vectors they lie 0.10 Å from the crystal's. The coordination there is 6.6. So it keeps its phase.", "energies": {"about": "The film's energy over that of its crystal under the same strain, for the area of its two faces, so it's their mean.", "surface_energy_J_per_m2": {"r²SCAN+rVV10": 1.835, "r²SCAN": 1.613, "PBEsol": 1.504, "LDA": 1.682, "one-shot HSE06": 1.47, "HSE06": 1.465, "PBEsol in Quantum ESPRESSO": 1.485, "spread_as_percent_of_the_main_value": 20}, "the_compound's_usual_phase": "monoclinic (P2₁/c)", "the_film's_energy_over_that_phase's_crystal_meV_per_cation": {"r²SCAN+rVV10": 628.5, "r²SCAN": 546.7, "PBEsol": 520.1, "LDA": 610.0, "one-shot HSE06": 504.4, "HSE06": 502.8}, "its_own_crystal's_part_of_that_meV_per_cation": {"r²SCAN+rVV10": 62.2, "r²SCAN": 48.9, "PBEsol": 56.3, "LDA": 90.9, "one-shot HSE06": 51.1, "HSE06": 50.7}}, "r²SCAN+rVV10_stress": {"about": "The film's stress beyond its crystal's, as the mean of its two faces. It's positive where a face would shrink, and x is along the cell's first axis.", "surface_stress_N_per_m": {"xx": -2.99, "yy": 0.9, "xy": 0.68}, "the_crystal's_own_GPa": {"xx": 9.87, "yy": 9.09, "xy": -1.04}}, "levels_eV": {"the_top's_vacuum_over_the_bottom's": {"r²SCAN+rVV10": 0.0, "r²SCAN": 0.0, "PBEsol": 0.0, "LDA": 0.0, "HSE06": 0.0}, "about_the_edges": "Against the vacuum beside each face. The film's own edges are its last filled and first empty levels, wherever in the film they lie. The crystal's edges are those of the bulk, placed by the mean potential at the middle layers' cations, so they leave out surface states and confinement.", "the_film's_own_edges": {"r²SCAN+rVV10": {"top": {"ionisation_energy": 6.35, "electron_affinity": 1.92}, "bottom": {"ionisation_energy": 6.35, "electron_affinity": 1.92}, "gap": 4.43}, "one-shot HSE06": {"top": {"ionisation_energy": 7.09, "electron_affinity": 1.65}, "bottom": {"ionisation_energy": 7.09, "electron_affinity": 1.65}, "gap": 5.44}, "HSE06": {"top": {"ionisation_energy": 7.02, "electron_affinity": 1.72}, "bottom": {"ionisation_energy": 7.03, "electron_affinity": 1.72}, "gap": 5.3}}, "the_crystal's_edges": {"r²SCAN+rVV10": {"top": {"ionisation_energy": 6.26, "electron_affinity": 1.75}, "bottom": {"ionisation_energy": 6.26, "electron_affinity": 1.75}, "gap": 4.51}, "one-shot HSE06": {"top": {"ionisation_energy": 6.99, "electron_affinity": 1.27}, "bottom": {"ionisation_energy": 6.99, "electron_affinity": 1.28}, "gap": 5.71}, "HSE06": {"top": {"ionisation_energy": 6.92, "electron_affinity": 1.31}, "bottom": {"ionisation_energy": 6.92, "electron_affinity": 1.31}, "gap": 5.61}}}, "r²SCAN+rVV10_structure": {"about": "Coordinations are Hoppe's effective ones, with their weighted bond lengths. An anion's charge is Bader's, with its hydrogens'. A face's anions are those down to 1.2 Å under its outer layer of cations.", "space_group_within_0.05_A": "P-1", "its_cut_leaves_two_like_faces": true, "the_crystal": {"coordination": 6.6, "bond_A": 2.139, "bader_charge_e": 2.66, "anions": ["4 O on 3 cations at 2.09 Å, -1.30 e", "4 O on 4 cations at 2.21 Å, -1.36 e"]}, "layers_of_cations_from_the_top": {"coordination": [5.0, 6.3, 6.5, 6.6, 6.6, 6.5, 6.3, 5.0], "bond_A": [2.059, 2.128, 2.128, 2.139, 2.139, 2.128, 2.128, 2.059], "bader_charge_e": [2.58, 2.65, 2.66, 2.66, 2.66, 2.66, 2.65, 2.58]}, "spacings_between_them_A": [1.14, 2.291, 1.39, 2.174, 1.39, 2.291, 1.14], "their_changes_from_the_crystal's_percent": [-21.8, 8.0, -4.7, 2.5, -4.7, 8.0, -21.8], "each_face's_anions_and_any_foreign_ones_inside": {"top": ["1 O on 2 cations at 1.97 Å, -1.22 e", "4 O on 3 cations at 2.13 Å, -1.33 e"], "bottom": ["1 O on 2 cations at 1.97 Å, -1.22 e", "4 O on 3 cations at 2.13 Å, -1.33 e"]}, "cell_A": [[5.239, 0.0, 0.0], [0.874, 7.547, 0.0], [0.0, 0.0, 27.2]], "fractional_positions": {"O": "0.2030 0.4372 0.7427; 0.7548 0.0479 0.7318; 0.6816 0.5832 0.7263; 0.3006 0.0918 0.7065; 0.1853 0.7757 0.6954; 0.8400 0.3002 0.6672; 0.7331 0.8296 0.6574; 0.3574 0.4005 0.6538; 0.2660 0.9595 0.6097; 0.8833 0.5586 0.6037; 0.7919 0.0876 0.5959; 0.4181 0.6053 0.5720; 0.3027 0.2843 0.5598; 0.9253 0.8091 0.5350; 0.8388 0.3349 0.5288; 0.4467 0.9287 0.5217; 0.3637 0.4756 0.4783; 0.9715 0.0694 0.4712; 0.8851 0.5952 0.4650; 0.5076 0.1200 0.4402; 0.3923 0.7990 0.4280; 0.0185 0.3167 0.4041; 0.9270 0.8457 0.3963; 0.5444 0.4448 0.3903; 0.4529 0.0038 0.3462; 0.0772 0.5746 0.3426; 0.9703 0.1041 0.3328; 0.6249 0.6286 0.3046; 0.5097 0.3125 0.2934; 0.1288 0.8212 0.2737; 0.0555 0.3564 0.2681; 0.6074 0.9672 0.2573", "Hf": "0.5309 0.8454 0.7176; 0.5157 0.3040 0.7168; 0.0180 0.5437 0.6842; 0.9996 0.0269 0.6664; 0.6223 0.3602 0.5974; 0.6112 0.8158 0.5847; 0.1065 0.0750 0.5450; 0.1007 0.5326 0.5350; 0.7096 0.8717 0.4650; 0.7038 0.3293 0.4550; 0.1991 0.5885 0.4153; 0.1880 0.0440 0.4026; 0.8107 0.3774 0.3336; 0.7923 0.8607 0.3158; 0.2946 0.1003 0.2832; 0.2793 0.5589 0.2824"}}, "run_times": ["a search of the faces with the learned potential PET-MAD, 3 runs (48 atoms): 180 to 204 s each on 16 vCPUs (AMD EPYC, Intel Xeon).", "relaxations with the learned potential PET-MAD, 3 runs (48 atoms): 20 to 50 s each on 8 vCPUs (AMD EPYC).", "a film's PBEsol single point in Quantum ESPRESSO (48 atoms): 551 s on 16 vCPUs (AMD EPYC).", "a crystal's PBEsol single point in Quantum ESPRESSO, 2 runs (12 atoms): 103 to 109 s each on 8 vCPUs (AMD EPYC)."]}